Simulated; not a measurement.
{"formula": "CsRbTlBi", "space_group": "Imm2", "property": "band gap", "method": {"name": "HSE06, without phonons or spin–orbit coupling, but for the values that name the coupling", "program": "dft", "known_error": "In our tests on 27 semiconductors to which it gave under 1 eV, HSE06 missed the measured gap by 0.2 eV on average."}, "notes": ["HSE06's band edges were sought on its k-mesh, at points where the ground state's bands lie at or near their edges, and where its own levels pointed to a narrower gap. So a place that symmetry doesn't fix is usually taken from those bands, and is only rough.", "The change that spin–orbit coupling makes to the gap is from HSE06 made self-consistent with it.", "In our tests on 16 gaps under 4 eV, HSE06 with the coupling was 0.2 eV narrower than measured on average, and it can be 1 eV narrower in an ionic crystal.", "Coordinates of k are in the reciprocal axes of the conventional cell."], "caution": "Some of these results are doubtful; see the notes after them.", "values": {"band_gap_eV": 0.13, "gap_type": "indirect", "valence_top_at": "near k = (0.14, 0, 1)", "conduction_bottom_at": "near k = (0.39, 0.26, 0)", "least_direct_gap_eV": 0.87, "least_direct_gap_at": "near k = (0.1, 0.53, 0)", "band_gap_with_spin_orbit_eV": 0.0}, "structure": {"cell": {"a": 4.789, "b": 6.261, "c": 11.559}, "sites": [["Cs", "2a", 0, 0, 0], ["Rb", "2b", 0, 0.5, 0.1908], ["Tl", "2b", 0, 0.5, 0.762], ["Bi", "2a", 0, 0, 0.4283]], "relaxed_in": "r²SCAN+rVV10", "starting_structure": "a calculated one from the Alexandria database"}, "ground_state": {"method": "r²SCAN+rVV10", "program": "dft", "energy_above_hull_meV_per_atom": 12, "band_gap_eV": 0.0, "band_gap_with_spin_orbit_eV": 0.0, "magnetic_order": "none"}, "notes_on_the_results": {"notes": ["With the coupling, any gap is under 0.05 eV.", "The remaining notes are on the crystal's structure and ground state.", "The ground state's bands, in r²SCAN+rVV10, touch or overlap only slightly, and that functional can close a real gap.", "Spin–orbit coupling takes the ground state's density of states at the Fermi level from 0.14 to 0.34 per eV per atom."]}, "run_times": {"this_property": ["HSE06 single point with band energies, 8 runs (4 atoms): from 16 s (75 k-points, bands at 1 k-point) to 57 s (135 k-points, bands at 7 k-points) on 16 vCPUs (Intel Xeon), summing to 4.1 min.", "HSE06+SOC single point with band energies (4 atoms, 75 k-points, bands at 5 k-points): 75 s on 16 vCPUs (AMD EPYC).", "Together these used 86 vCPU-minutes."]}}